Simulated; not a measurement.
{"material": "amorphous Al₀.₈Er₀.₂O₁.₅ on SiGe₃", "family": "amorphous insulators on silicon, germanium and other cubic channels", "design": {"channel": "SiGe3", "host": "Al", "guest": "Er", "share": 0.2, "nitrogen": 0}, "what": "one periodic stack of amorphous Al₀.₈Er₀.₂O₁.₅ and SiGe₃(001), with two interfaces", "formula": "Al45Er11Ge64O100Si24", "method": "A stack is periodic, with two abrupt interfaces on SiGe₃(001), and has no native oxide, interlayer, hydrogen or fixed charge. The insulator has just enough extra anions to take the electrons of the faces' cut bonds. The channel is an unstrained, ordered cell of eight atoms, and not a random alloy. The insulator was melted and quenched between the faces by the learned potential PET-MAD, with every mass set to 25 u, under restraints that keep the channel whole, its back bonds free of anions, the anions apart and the film unpolarised. Then r²SCAN relaxed it for up to about eight steps at one k-point, with the channel's inner planes held, and lined up the two sides by the potentials at their atoms. The insulator's edges are medians over 6 cells of the glass alone, which PET-MAD quenched and r²SCAN relaxed. They are from PBE0 with 1/ε∞ of exact exchange, in one snapshot of PET-MAD's zero-point and 300 K vibrations. The channel's edges are HSE06's at r²SCAN's lattice, with the valence edge raised as spin–orbit coupling raises r²SCAN's. The code is our DFT code, but for the channel's lattice and spin–orbit shift and the glass's ε∞, which are VASP's.", "check_against_measurements": {"summary": "This method failed its check, against internal photoemission from one group on 12 channels and photoemission from seven groups on silicon. Between channels, a change in the insulator's conduction edge over the channel's valence edge was 0.68 eV off (root mean square), where 0.5 was allowed and predicting no change gives 0.70. A change of insulator was 0.69 eV off for electrons, against 0.64, and 0.87 for holes, against 0.92. Without silica, both were about twice as far off as predicting no change. Against internal photoemission, the conduction edges of insulators other than silica lay 0.5 eV too low on silicon, on average, and 0.5 eV too high on germanium. Barriers for holes were 0.7 eV too high on average, and Al₂O₃'s and HfO₂'s on silicon 0.9 to 2.3 eV too high. Nine of the alloy channels weren't compared, SiGe among them. The channel's gap, which the barrier for electrons subtracts, is unchecked, as are the density, the permittivity and the bonds.", "properties": {}}, "known_limit": "Where our DFT code holds a lanthanide's 4f shell in the core, it uses pslibrary's PAW files with an added f projector. That projector was set by agreement with VASP, so a repeat in VASP isn't wholly independent.", "caveats": ["The potential feels no long-range field, and it sets where the ions near the interface end up, and so the interface's dipole. Melting eight pairs again in r²SCAN moved their mean barriers by up to 0.7 eV, and the standard errors leave that out.", "A stack has a gap if r²SCAN gives it over 0.3 eV at its one k-point. The others are averaged in, and the mean is unsound if they are the majority.", "The learned potential treated Er as Y. DFT has Er with its 4f shell in the core, so the edges leave out any 4f levels.", "By our own rule, a cell is partly crystallised if its cations' strongest Bragg peak is over half a perfect crystal's. Glassy ones have 0.15 to 0.4 of it, and some lie between.", "The hybrid's gaps of these glasses can miss those of real films by about 2 eV either way. Silica's is 9.9 eV against a measured 8.9 (Afanas'ev and Stesmans, 2000)."], "this_stack": {"electron_barrier_ev": 2.009, "hole_barrier_ev": 4.007, "r2scan_gap_at_one_k_point_ev": 1.258}, "mean_of_all_stacks": {"electron_barrier_ev": 2.297, "hole_barrier_ev": 3.719, "percent_with_a_gap": 90.0}, "partly_crystallised": false, "strongest_bragg_peak_of_the_cations": 0.18, "mean_atom_of_the_channel_faces": {"bonds_to_insulator_anions": 2.125, "bonds_to_insulator_cations": 0.0, "bonds_along_the_face": 0.0, "share_with_under_four_bonds": 0.0}, "largest_force_left_ev_angstrom": 0.092, "quench_ps": 13.8, "structure_from_learned_potential": {"lattice_angstrom": [[11.229, 0.0, 0.0], [0.0, 11.229, 0.0], [0.0, 0.0, 31.469]], "sites_fractional": [["Ge", 0.0478, 0.0348, 0.4505], ["Ge", 0.2617, 0.2489, 0.4489], ["Ge", 0.9957, 0.4917, 0.4339], ["Ge", 0.2478, 0.7541, 0.4515], ["Ge", 0.5415, 0.0229, 0.4471], ["Ge", 0.7718, 0.2583, 0.4408], ["Ge", 0.545, 0.5296, 0.4502], ["Ge", 0.7498, 0.7594, 0.4372], ["Ge", 0.3894, 0.128, 0.4038], ["Ge", 0.3773, 0.6225, 0.4069], ["Ge", 0.8906, 0.1172, 0.4021], ["Ge", 0.8829, 0.6374, 0.395], ["Si", 0.1462, 0.3761, 0.3998], ["Si", 0.1469, 0.8911, 0.4034], ["Si", 0.637, 0.3847, 0.4013], ["Si", 0.6224, 0.8804, 0.3966], ["Si", 0.2614, 0.0088, 0.3577], ["Si", 0.2587, 0.504, 0.3576], ["Si", 0.7544, 0.0012, 0.3573], ["Si", 0.7544, 0.505, 0.356], ["Ge", 0.0082, 0.2538, 0.3579], ["Ge", 0.0157, 0.7673, 0.3575], ["Ge", 0.5071, 0.2589, 0.3586], ["Ge", 0.4944, 0.7503, 0.3578], ["Ge", 0.1264, 0.1236, 0.3122], ["Ge", 0.3736, 0.3764, 0.3122], ["Ge", 0.1264, 0.6236, 0.3122], ["Ge", 0.3736, 0.8764, 0.3122], ["Ge", 0.6264, 0.1236, 0.3122], ["Ge", 0.8736, 0.3764, 0.3122], ["Ge", 0.6264, 0.6236, 0.3122], ["Ge", 0.8736, 0.8764, 0.3122], ["Ge", 0.0014, 0.9986, 0.2666], ["Ge", 0.2486, 0.2514, 0.2666], ["Ge", 0.0014, 0.4986, 0.2666], ["Ge", 0.2486, 0.7514, 0.2666], ["Ge", 0.5014, 0.9986, 0.2666], ["Ge", 0.7486, 0.2514, 0.2666], ["Ge", 0.5014, 0.4986, 0.2666], ["Ge", 0.7486, 0.7514, 0.2666], ["Ge", 0.3736, 0.1236, 0.222], ["Ge", 0.3736, 0.6236, 0.222], ["Ge", 0.8736, 0.1236, 0.222], ["Ge", 0.8736, 0.6236, 0.222], ["Si", 0.1264, 0.3764, 0.222], ["Si", 0.1264, 0.8764, 0.222], ["Si", 0.6264, 0.3764, 0.222], ["Si", 0.6264, 0.8764, 0.222], ["Si", 0.2486, 0.9986, 0.1784], ["Si", 0.2486, 0.4986, 0.1784], ["Si", 0.7486, 0.9986, 0.1784], ["Si", 0.7486, 0.4986, 0.1784], ["Ge", 0.0014, 0.2514, 0.1784], ["Ge", 0.0014, 0.7514, 0.1784], ["Ge", 0.5014, 0.2514, 0.1784], ["Ge", 0.5014, 0.7514, 0.1784], ["Ge", 0.1264, 0.1236, 0.1338], ["Ge", 0.3736, 0.3764, 0.1338], ["Ge", 0.1264, 0.6236, 0.1338], ["Ge", 0.3736, 0.8764, 0.1338], ["Ge", 0.6264, 0.1236, 0.1338], ["Ge", 0.8736, 0.3764, 0.1338], ["Ge", 0.6264, 0.6236, 0.1338], ["Ge", 0.8736, 0.8764, 0.1338], ["Ge", 0.0043, 0.9924, 0.0882], ["Ge", 0.2576, 0.2473, 0.0881], ["Ge", 0.999, 0.5, 0.0877], ["Ge", 0.256, 0.7491, 0.0882], ["Ge", 0.5018, 0.9955, 0.0883], ["Ge", 0.7552, 0.2523, 0.0859], ["Ge", 0.501, 0.4983, 0.0868], ["Ge", 0.7572, 0.7461, 0.0857], ["Ge", 0.3703, 0.1084, 0.0422], ["Ge", 0.376, 0.6235, 0.0408], ["Ge", 0.8808, 0.1173, 0.0429], ["Ge", 0.863, 0.6019, 0.0382], ["Si", 0.1378, 0.3798, 0.0471], ["Si", 0.1351, 0.8717, 0.0444], ["Si", 0.629, 0.3812, 0.0411], ["Si", 0.6298, 0.8791, 0.044], ["Si", 0.2342, 0.0014, 0.9955], ["Si", 0.2274, 0.52, 0.9998], ["Si", 0.7289, 0.0208, 0.001], ["Si", 0.6668, 0.5062, 0.9818], ["Ge", 0.0448, 0.2229, 0.0074], ["Ge", 0.0247, 0.724, 0.004], ["Ge", 0.5212, 0.2227, 0.0043], ["Ge", 0.5189, 0.743, 0.9972], ["O", 0.8841, 0.3839, 0.4483], ["O", 0.87, 0.8791, 0.6979], ["O", 0.9604, 0.0694, 0.7322], ["O", 0.7773, 0.493, 0.949], ["Er", 0.2401, 0.5903, 0.6714], ["Al", 0.1046, 0.1156, 0.7209], ["O", 0.7726, 0.4921, 0.5366], ["O", 0.7291, 0.0554, 0.732], ["O", 0.5132, 0.9832, 0.4998], ["O", 0.6712, 0.3184, 0.8118], ["O", 0.8591, 0.7079, 0.5179], ["O", 0.6702, 0.6317, 0.4667], ["Er", 0.5483, 0.5962, 0.7427], ["Er", 0.6411, 0.6407, 0.9037], ["O", 0.4744, 0.2563, 0.949], ["Er", 0.8505, 0.9684, 0.7824], ["Al", 0.4523, 0.3397, 0.691], ["O", 0.6533, 0.6546, 0.9831], ["O", 0.0496, 0.1065, 0.5821], ["O", 0.8781, 0.3651, 0.8259], ["O", 0.2156, 0.7372, 0.6185], ["O", 0.8101, 0.0847, 0.643], ["Al", 0.743, 0.4676, 0.8238], ["O", 0.1426, 0.1097, 0.9836], ["Al", 0.5611, 0.2625, 0.598], ["O", 0.3592, 0.4388, 0.6641], ["O", 0.2331, 0.7936, 0.7967], ["O", 0.7728, 0.9652, 0.9557], ["O", 0.5088, 0.4845, 0.5015], ["Al", 0.8193, 0.6696, 0.7562], ["O", 0.0191, 0.4605, 0.8941], ["O", 0.5087, 0.0, 0.9131], ["O", 0.8028, 0.884, 0.4646], ["O", 0.0274, 0.2388, 0.6473], ["O", 0.2355, 0.9626, 0.5763], ["Al", 0.2253, 0.9301, 0.6955], ["Al", 0.0129, 0.3323, 0.6907], ["O", 0.0042, 0.9096, 0.826], ["O", 0.2941, 0.9362, 0.9555], ["O", 0.5495, 0.4869, 0.9492], ["O", 0.7412, 0.5472, 0.7767], ["O", 0.8117, 0.559, 0.8692], ["Al", 0.7148, 0.6411, 0.5261], ["Al", 0.9695, 0.2077, 0.9157], ["Al", 0.6978, 0.3725, 0.6691], ["O", 0.9657, 0.0492, 0.912], ["O", 0.5015, 0.7353, 0.7921], ["Al", 0.1408, 0.7046, 0.7627], ["O", 0.6383, 0.1265, 0.9869], ["O", 0.7707, 0.0864, 0.555], ["O", 0.8412, 0.2885, 0.8986], ["O", 0.894, 0.6459, 0.7058], ["O", 0.7181, 0.3436, 0.6068], ["Er", 0.8971, 0.2235, 0.5958], ["O", 0.1021, 0.2697, 0.7306], ["O", 0.9124, 0.4945, 0.6147], ["O", 0.0536, 0.4811, 0.6836], ["O", 0.0151, 0.9917, 0.5032], ["O", 0.4437, 0.8281, 0.5754], ["Al", 0.046, 0.473, 0.5838], ["Al", 0.5955, 0.7812, 0.5886], ["O", 0.3488, 0.6058, 0.8415], ["O", 0.6122, 0.7944, 0.8653], ["Al", 0.0224, 0.3685, 0.8471], ["O", 0.9783, 0.3592, 0.552], ["Er", 0.2346, 0.3925, 0.7676], ["O", 0.7237, 0.8807, 0.5956], ["O", 0.342, 0.893, 0.6613], ["O", 0.4403, 0.4158, 0.7915], ["Al", 0.6316, 0.8046, 0.8103], ["Al", 0.1763, 0.8601, 0.8465], ["O", 0.1481, 0.1504, 0.4667], ["Al", 0.4697, 0.8235, 0.6871], ["O", 0.8401, 0.8449, 0.8894], ["O", 0.0679, 0.2181, 0.8667], ["O", 0.8563, 0.1, 0.8369], ["O", 0.7856, 0.7785, 0.798], ["O", 0.3341, 0.3062, 0.4932], ["O", 0.3607, 0.1756, 0.8797], ["O", 0.3543, 0.2704, 0.7252], ["O", 0.6531, 0.1314, 0.463], ["Er", 0.9342, 0.7213, 0.8476], ["O", 0.1192, 0.7242, 0.8697], ["Al", 0.3128, 0.8589, 0.6055], ["Al", 0.553, 0.3103, 0.7753], ["Al", 0.4957, 0.155, 0.9028], ["O", 0.481, 0.7648, 0.9417], ["O", 0.5982, 0.5203, 0.8506], ["Al", 0.3037, 0.364, 0.6161], ["O", 0.1331, 0.617, 0.9798], ["O", 0.5065, 0.1537, 0.7692], ["O", 0.6889, 0.6429, 0.5869], ["Al", 0.9072, 0.9114, 0.9335], ["Al", 0.1416, 0.1399, 0.6267], ["O", 0.4298, 0.3618, 0.5818], ["O", 0.1147, 0.7196, 0.4781], ["O", 0.0157, 0.8545, 0.5649], ["O", 0.1299, 0.0353, 0.6703], ["Al", 0.8676, 0.448, 0.9075], ["O", 0.1853, 0.4608, 0.6074], ["Al", 0.2338, 0.1597, 0.8524], ["O", 0.9723, 0.7327, 0.6396], ["O", 0.3782, 0.4219, 0.8851], ["O", 0.7935, 0.2659, 0.4995], ["O", 0.1672, 0.0179, 0.8568], ["Er", 0.8424, 0.8991, 0.5315], ["O", 0.2132, 0.577, 0.7436], ["O", 0.4994, 0.931, 0.7258], ["Al", 0.8822, 0.4028, 0.5092], ["O", 0.6832, 0.7185, 0.7249], ["O", 0.3577, 0.7925, 0.4881], ["Er", 0.7488, 0.7384, 0.6594], ["Al", 0.5906, 0.0231, 0.7544], ["Al", 0.0086, 0.6605, 0.5123], ["O", 0.271, 0.2181, 0.6263], ["O", 0.5784, 0.3898, 0.7246], ["Al", 0.985, 0.7753, 0.692], ["Al", 0.6806, 0.1672, 0.5181], ["Al", 0.0068, 0.0461, 0.8562], ["O", 0.3372, 0.8457, 0.8669], ["O", 0.6461, 0.9616, 0.8039], ["Al", 0.8436, 0.0359, 0.6942], ["O", 0.4159, 0.6795, 0.7013], ["O", 0.1325, 0.8005, 0.7123], ["Al", 0.4487, 0.4849, 0.8419], ["Al", 0.0988, 0.984, 0.5529], ["O", 0.852, 0.3613, 0.689], ["O", 0.7295, 0.5291, 0.6583], ["O", 0.288, 0.4602, 0.9576], ["O", 0.5606, 0.2955, 0.6552], ["Al", 0.3704, 0.7486, 0.8227], ["O", 0.0003, 0.2885, 0.9597], ["O", 0.5723, 0.1085, 0.6042], ["Al", 0.7022, 0.0337, 0.6053], ["O", 0.6131, 0.7711, 0.5292], ["O", 0.0589, 0.6187, 0.5625], ["O", 0.9928, 0.8112, 0.9591], ["Al", 0.4718, 0.844, 0.5196], ["O", 0.1504, 0.4348, 0.8276], ["Al", 0.767, 0.235, 0.849], ["Al", 0.0701, 0.7413, 0.5974], ["Al", 0.9003, 0.5157, 0.6716], ["Er", 0.6836, 0.9728, 0.8836], ["Er", 0.2025, 0.5457, 0.8867], ["Al", 0.4514, 0.3547, 0.5253], ["Al", 0.4228, 0.4022, 0.9367], ["Al", 0.7594, 0.4986, 0.5955], ["O", 0.2588, 0.2037, 0.7999], ["O", 0.2423, 0.0385, 0.7379], ["O", 0.9885, 0.6913, 0.7779], ["O", 0.6393, 0.1664, 0.8771], ["O", 0.5689, 0.791, 0.6455], ["O", 0.5704, 0.2564, 0.5379], ["Al", 0.4004, 0.8874, 0.9178], ["O", 0.9956, 0.5165, 0.4902], ["Al", 0.3469, 0.1458, 0.7586]]}, "structure_after_r2scan": {"lattice_angstrom": [[11.229, 0.0, 0.0], [0.0, 11.229, 0.0], [0.0, 0.0, 31.469]], "sites_fractional": [["Ge", 0.0357, 0.0303, 0.4481], ["Ge", 0.2468, 0.2421, 0.448], ["Ge", 0.9835, 0.4871, 0.4368], ["Ge", 0.2264, 0.7493, 0.4514], ["Ge", 0.5274, 0.0129, 0.4456], ["Ge", 0.7585, 0.2531, 0.4404], ["Ge", 0.5306, 0.522, 0.4501], ["Ge", 0.736, 0.7528, 0.4383], ["Ge", 0.3795, 0.1245, 0.4035], ["Ge", 0.3667, 0.622, 0.408], ["Ge", 0.8794, 0.1155, 0.4019], ["Ge", 0.8769, 0.6349, 0.3976], ["Si", 0.1356, 0.3755, 0.4015], ["Si", 0.1375, 0.888, 0.4026], ["Si", 0.6281, 0.3822, 0.4013], ["Si", 0.616, 0.8746, 0.3961], ["Si", 0.256, 0.0041, 0.357], ["Si", 0.253, 0.4996, 0.358], ["Si", 0.7497, 0.9967, 0.3567], ["Si", 0.7509, 0.5028, 0.3564], ["Ge", 0.003, 0.2508, 0.358], ["Ge", 0.0098, 0.7621, 0.3574], ["Ge", 0.5019, 0.2546, 0.3581], ["Ge", 0.4889, 0.7459, 0.3572], ["Ge", 0.1264, 0.1236, 0.3122], ["Ge", 0.3736, 0.3764, 0.3122], ["Ge", 0.1264, 0.6236, 0.3122], ["Ge", 0.3736, 0.8764, 0.3122], ["Ge", 0.6264, 0.1236, 0.3122], ["Ge", 0.8736, 0.3764, 0.3122], ["Ge", 0.6264, 0.6236, 0.3122], ["Ge", 0.8736, 0.8764, 0.3122], ["Ge", 0.0014, 0.9986, 0.2666], ["Ge", 0.2486, 0.2514, 0.2666], ["Ge", 0.0014, 0.4986, 0.2666], ["Ge", 0.2486, 0.7514, 0.2666], ["Ge", 0.5014, 0.9986, 0.2666], ["Ge", 0.7486, 0.2514, 0.2666], ["Ge", 0.5014, 0.4986, 0.2666], ["Ge", 0.7486, 0.7514, 0.2666], ["Ge", 0.3736, 0.1236, 0.222], ["Ge", 0.3736, 0.6236, 0.222], ["Ge", 0.8736, 0.1236, 0.222], ["Ge", 0.8736, 0.6236, 0.222], ["Si", 0.1264, 0.3764, 0.222], ["Si", 0.1264, 0.8764, 0.222], ["Si", 0.6264, 0.3764, 0.222], ["Si", 0.6264, 0.8764, 0.222], ["Si", 0.2486, 0.9986, 0.1784], ["Si", 0.2486, 0.4986, 0.1784], ["Si", 0.7486, 0.9986, 0.1784], ["Si", 0.7486, 0.4986, 0.1784], ["Ge", 0.0014, 0.2514, 0.1784], ["Ge", 0.0014, 0.7514, 0.1784], ["Ge", 0.5014, 0.2514, 0.1784], ["Ge", 0.5014, 0.7514, 0.1784], ["Ge", 0.1264, 0.1236, 0.1338], ["Ge", 0.3736, 0.3764, 0.1338], ["Ge", 0.1264, 0.6236, 0.1338], ["Ge", 0.3736, 0.8764, 0.1338], ["Ge", 0.6264, 0.1236, 0.1338], ["Ge", 0.8736, 0.3764, 0.1338], ["Ge", 0.6264, 0.6236, 0.1338], ["Ge", 0.8736, 0.8764, 0.1338], ["Ge", 0.0006, 0.9938, 0.0885], ["Ge", 0.2545, 0.2471, 0.0881], ["Ge", 0.9965, 0.5001, 0.088], ["Ge", 0.2531, 0.7498, 0.0889], ["Ge", 0.4995, 0.9959, 0.0884], ["Ge", 0.7519, 0.2516, 0.0854], ["Ge", 0.498, 0.4989, 0.0869], ["Ge", 0.7547, 0.7444, 0.0858], ["Ge", 0.361, 0.1027, 0.0421], ["Ge", 0.3656, 0.619, 0.041], ["Ge", 0.8705, 0.1104, 0.0416], ["Ge", 0.852, 0.5936, 0.0385], ["Si", 0.1272, 0.3733, 0.0466], ["Si", 0.1251, 0.8662, 0.0456], ["Si", 0.6194, 0.3772, 0.0403], ["Si", 0.6213, 0.8723, 0.0438], ["Si", 0.2221, 0.9928, 0.997], ["Si", 0.2132, 0.5166, 0.0006], ["Si", 0.7132, 0.0142, 0.0], ["Si", 0.6476, 0.4974, 0.9802], ["Ge", 0.0328, 0.2164, 0.0061], ["Ge", 0.0091, 0.7212, 0.0068], ["Ge", 0.5072, 0.2187, 0.0038], ["Ge", 0.5071, 0.7362, 0.997], ["O", 0.873, 0.3752, 0.4495], ["O", 0.8358, 0.8629, 0.6976], ["O", 0.9311, 0.051, 0.7312], ["O", 0.7572, 0.4822, 0.9473], ["Er", 0.2186, 0.5709, 0.6711], ["Al", 0.0742, 0.0977, 0.7176], ["O", 0.7513, 0.4829, 0.5362], ["O", 0.6995, 0.0424, 0.7318], ["O", 0.4953, 0.9683, 0.4979], ["O", 0.637, 0.3058, 0.8126], ["O", 0.8361, 0.7024, 0.5201], ["O", 0.6558, 0.6242, 0.4665], ["Er", 0.5239, 0.5796, 0.7419], ["Er", 0.6201, 0.6307, 0.9023], ["O", 0.4537, 0.2465, 0.9479], ["Er", 0.8189, 0.9548, 0.7812], ["Al", 0.4286, 0.3252, 0.6913], ["O", 0.6377, 0.6455, 0.9818], ["O", 0.0122, 0.0792, 0.5795], ["O", 0.8456, 0.3492, 0.826], ["O", 0.1955, 0.7242, 0.6192], ["O", 0.7826, 0.0709, 0.6421], ["Al", 0.7106, 0.4541, 0.8227], ["O", 0.132, 0.1016, 0.9849], ["Al", 0.5372, 0.2489, 0.5974], ["O", 0.3318, 0.419, 0.6636], ["O", 0.2033, 0.7751, 0.7963], ["O", 0.7474, 0.9564, 0.9539], ["O", 0.4944, 0.4736, 0.5014], ["Al", 0.7922, 0.6547, 0.7537], ["O", 0.9916, 0.4441, 0.8917], ["O", 0.4854, 0.9856, 0.9122], ["O", 0.7737, 0.8775, 0.4691], ["O", 0.0063, 0.2132, 0.6448], ["O", 0.2009, 0.9649, 0.586], ["Al", 0.1986, 0.9113, 0.6961], ["Al", 0.9931, 0.3132, 0.6865], ["O", 0.9673, 0.8922, 0.8252], ["O", 0.2775, 0.9249, 0.9566], ["O", 0.5285, 0.4792, 0.9482], ["O", 0.7132, 0.5337, 0.7757], ["O", 0.7827, 0.5456, 0.8672], ["Al", 0.6922, 0.6319, 0.5259], ["Al", 0.9419, 0.1904, 0.9145], ["Al", 0.6819, 0.3552, 0.6638], ["O", 0.9369, 0.0317, 0.9098], ["O", 0.4738, 0.717, 0.7915], ["Al", 0.1113, 0.6853, 0.7614], ["O", 0.6249, 0.1223, 0.9873], ["O", 0.7473, 0.0756, 0.5543], ["O", 0.8131, 0.2719, 0.8985], ["O", 0.8718, 0.6334, 0.7029], ["O", 0.6993, 0.3293, 0.605], ["Er", 0.8756, 0.2038, 0.5944], ["O", 0.0757, 0.2515, 0.7284], ["O", 0.8912, 0.4896, 0.6142], ["O", 0.0316, 0.4638, 0.6821], ["O", 0.9995, 0.9805, 0.5003], ["O", 0.4171, 0.8279, 0.5762], ["Al", 0.0238, 0.4596, 0.5834], ["Al", 0.5688, 0.77, 0.5878], ["O", 0.3163, 0.5903, 0.8408], ["O", 0.5838, 0.7817, 0.8642], ["Al", 0.9933, 0.3512, 0.8448], ["O", 0.954, 0.3446, 0.5533], ["Er", 0.2062, 0.3743, 0.7659], ["O", 0.6987, 0.8684, 0.5926], ["O", 0.3189, 0.8781, 0.6632], ["O", 0.4016, 0.3952, 0.7934], ["Al", 0.6027, 0.7905, 0.8092], ["Al", 0.1474, 0.8408, 0.8462], ["O", 0.1352, 0.1425, 0.4672], ["Al", 0.4468, 0.8051, 0.6873], ["O", 0.8089, 0.8197, 0.8908], ["O", 0.038, 0.2006, 0.8645], ["O", 0.8259, 0.0845, 0.835], ["O", 0.7561, 0.7649, 0.7954], ["O", 0.3163, 0.2966, 0.4935], ["O", 0.3305, 0.1552, 0.88], ["O", 0.3267, 0.2536, 0.7243], ["O", 0.6352, 0.1242, 0.462], ["Er", 0.9031, 0.7071, 0.8451], ["O", 0.086, 0.7054, 0.8685], ["Al", 0.2891, 0.8508, 0.6078], ["Al", 0.5168, 0.2946, 0.7767], ["Al", 0.4687, 0.1406, 0.9021], ["O", 0.4644, 0.754, 0.9416], ["O", 0.5669, 0.5106, 0.8503], ["Al", 0.2779, 0.3448, 0.6151], ["O", 0.1181, 0.6149, 0.9829], ["O", 0.4746, 0.1366, 0.7699], ["O", 0.6673, 0.6315, 0.5877], ["Al", 0.8798, 0.8942, 0.9327], ["Al", 0.1226, 0.1035, 0.6215], ["O", 0.4074, 0.348, 0.5818], ["O", 0.0895, 0.704, 0.4739], ["O", 0.0127, 0.8272, 0.556], ["O", 0.1026, 0.0113, 0.6691], ["Al", 0.8401, 0.4328, 0.9048], ["O", 0.162, 0.4456, 0.6076], ["Al", 0.2047, 0.1415, 0.8514], ["O", 0.9464, 0.7382, 0.636], ["O", 0.3485, 0.4076, 0.8852], ["O", 0.7748, 0.2574, 0.4992], ["O", 0.1364, 0.9993, 0.8544], ["Er", 0.8305, 0.893, 0.5318], ["O", 0.1862, 0.5589, 0.7421], ["O", 0.475, 0.9101, 0.7269], ["Al", 0.8631, 0.3942, 0.5094], ["O", 0.6567, 0.6966, 0.7214], ["O", 0.3152, 0.7934, 0.4941], ["Er", 0.7236, 0.7192, 0.657], ["Al", 0.5615, 0.0088, 0.7544], ["Al", 0.9893, 0.6596, 0.5138], ["O", 0.2421, 0.1988, 0.6229], ["O", 0.5409, 0.378, 0.728], ["Al", 0.957, 0.7673, 0.6894], ["Al", 0.6615, 0.1581, 0.5166], ["Al", 0.976, 0.03, 0.854], ["O", 0.3089, 0.828, 0.8672], ["O", 0.6192, 0.9476, 0.8036], ["Al", 0.8124, 0.0202, 0.6935], ["O", 0.3914, 0.6603, 0.7], ["O", 0.103, 0.7841, 0.7122], ["Al", 0.4178, 0.4708, 0.8418], ["Al", 0.0807, 0.9683, 0.5495], ["O", 0.8316, 0.3432, 0.686], ["O", 0.7076, 0.5124, 0.6572], ["O", 0.2695, 0.4569, 0.9579], ["O", 0.5402, 0.2863, 0.6554], ["Al", 0.342, 0.732, 0.822], ["O", 0.986, 0.2714, 0.9569], ["O", 0.5469, 0.0959, 0.6052], ["Al", 0.6764, 0.0206, 0.6037], ["O", 0.575, 0.747, 0.5297], ["O", 0.0409, 0.604, 0.5627], ["O", 0.9706, 0.8078, 0.9621], ["Al", 0.4445, 0.8344, 0.5195], ["O", 0.1207, 0.418, 0.825], ["Al", 0.7372, 0.2202, 0.8483], ["Al", 0.0522, 0.7269, 0.5966], ["Al", 0.878, 0.4995, 0.6711], ["Er", 0.6568, 0.957, 0.8829], ["Er", 0.1721, 0.5273, 0.8834], ["Al", 0.4337, 0.3446, 0.5251], ["Al", 0.4006, 0.3938, 0.9362], ["Al", 0.7393, 0.4872, 0.594], ["O", 0.2288, 0.188, 0.7992], ["O", 0.2121, 0.0221, 0.7372], ["O", 0.9592, 0.6717, 0.7772], ["O", 0.612, 0.1489, 0.8762], ["O", 0.5456, 0.7773, 0.6448], ["O", 0.5506, 0.2443, 0.538], ["Al", 0.3778, 0.8726, 0.9176], ["O", 0.9731, 0.5115, 0.493], ["Al", 0.3154, 0.1298, 0.7577]]}, "definitions": "The barrier for holes is the channel's valence edge less the insulator's, and that for electrons is the insulator's conduction edge less the channel's. By our own rule, the glass's valence edge passes over one filled level for every 20 anions, which in oxides usually puts it 0.2 to 0.7 eV under the highest, and with nitrogen can put it further. Its conduction edge passes over up to as many empty levels that are spread over fewer than ten atoms.", "run_times": ["r²SCAN and HSE06 on the channel's crystal in our DFT code (8 atoms): 227 s on 16 vCPUs (AMD EPYC).", "melt, quench and vibrations of the glass with PET-MAD, 6 runs (115 atoms): 2,138 to 3,420 s each on 4 vCPUs (AMD EPYC).", "r²SCAN relaxation of the glass in our DFT code, 6 runs (115 atoms): 118 to 234 s each on 16 vCPUs (AMD EPYC, Intel Xeon).", "levels of the glass in our DFT code, once with HSE06 and twice with dielectric-dependent PBE0, 6 runs (115 atoms): 159 to 412 s each on 16 vCPUs (AMD EPYC, Intel Xeon).", "melt and quench of the insulator on the channel with PET-MAD, 10 runs (244 atoms): 983 to 1,603 s each on 16 vCPUs (AMD EPYC, Intel Xeon).", "r²SCAN relaxation of the stack in our DFT code, 10 runs (244 atoms): 220 to 540 s each on 16 vCPUs (AMD EPYC, Intel Xeon)."]}